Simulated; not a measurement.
{"formula": "BaCaGa4O8", "space_group": "Imm2", "property": "point defect", "of": {"defect": "Co on Ga's site"}, "method": {"name": "r²SCAN supercell at one k-point, searched from several starting structures in PBEsol, relaxed in VASP, given its energies by single points in our DFT code, corrected for its size, and set against HSE06's band edges", "program": "VASP 6.6.1 for the supercells' structures, with our DFT code for their energies, our DFT code for the band edges and the permittivity, and pydefect 0.10.1 for the correction", "known_error": "Twenty-nine levels of Ti to Cu, nearly all in tetrahedral semiconductors, were 0.2 eV from measured ones on average, but both in gaps of over 3.5 eV were 0.8 too high; formation energies were 0.5 eV off for Schottky and Frenkel pairs, nearly all in halides, and a like calculation of neutral oxygen vacancies was 0.8 eV off. All those tests but the oxygen vacancies' had VASP's energies for the supercells, and not our DFT code's. The cells weren't relaxed again in our DFT code, which would usually change the energies only slightly. A capture's relaxation and emission peak are more sensitive to that."}, "notes": ["Charges from +4 to −2 were calculated, in a supercell of 56 atoms whose images lie 9.7 Å apart. There, at one mean-value k-point, away from Γ, VASP relaxed 38 defect structures with PBEsol, and then, with r²SCAN, the best at each charge that the defect held. A relaxation stops, often at its first step in the second functional, once it is predicted to gain under 4 meV more in the first or 8 meV in the second, and that gain is counted. One that runs out of steps may have up to 50 meV left. The size correction (after Kumagai and Oba) uses a static permittivity of 10.9 to 11.9 by axis.", "The remaining notes are on the crystal's structure and ground state.", "The gap in r²SCAN is typically 20 to 30% too narrow, by our tests."], "values": {"host_band_gap_eV": 4.93, "stable_charges": [2, 1, 0, -1], "further_charges_may_be_stable": true, "transition_levels": [{"charges": "+2/+1", "above_valence_band_eV": 0.25, "below_conduction_band_eV": 4.68}, {"charges": "+1/0", "above_valence_band_eV": 1.96, "below_conduction_band_eV": 2.97}, {"charges": "0/-1", "above_valence_band_eV": 3.47, "below_conduction_band_eV": 1.45}], "formation_energy_with_fermi_level_at_valence_band_top_eV": {"+2": -1.52, "+1": -1.28, "0": null, "-1": 4.15, "-2": 10.0}, "formation_energy_with_fermi_level_in_mid_gap_eV": null, "growth_for_these_energies": {"favours_the_defect": "most", "chemical_potentials_from_elements_at_0_K_eV": {"Co": null, "Ga": null}, "in_equilibrium_with": null}, "unpaired_electrons": {"+2": null, "+1": 5, "0": 4, "-1": 3}, "capture_of_a_carrier": {"charge_before": 1, "captures": "electron", "zero_phonon_line_eV": 2.97, "relaxation_energy_eV": 0.93, "mean_phonon_energy_meV": 74, "huang_rhys_factor": null, "classical_barrier_to_nonradiative_capture_eV": null, "emission_peak_if_radiative_eV": 2.04, "emission_width_at_300_K_eV": 0.65}}, "structure": {"cell": {"a": 8.235, "b": 9.185, "c": 5.159}, "sites": [["Ba", "2a", 0, 0, 0], ["Ca", "2b", 0, 0.5, 0.4207], ["Ga", "8e", 0.2084, 0.3325, 0.9495], ["O", "4c", 0.1925, 0, 0.5633], ["O", "4d", 0, 0.3262, 0.0786], ["O", "8e", 0.2047, 0.3345, 0.5918]], "relaxed_in": "r²SCAN", "starting_structure": "a measured one from the Crystallography Open Database"}, "ground_state": {"method": "r²SCAN", "program": "our DFT code", "energy_above_hull_meV_per_atom": 0, "magnetic_order": "none"}, "notes_on_the_results": {"notes": ["Aligned by the mean electrostatic potential, HSE06's valence-band top lies 0.77 eV below r²SCAN's, and its conduction-band bottom 0.34 eV above r²SCAN's, whose gap is 3.81 eV with the supercell's settings. Unless it is said below, a deep level stays put while those edges move, so its depth changes by that edge's shift.", "The formation energies and levels are from single points in our DFT code with r²SCAN, at the same k-point, on the structures that VASP relaxed: the perfect cell's and the defect's at charges of +4, +2, +1, 0, −1 and −2. The elements' energies are our DFT code's too, as the chemical potentials are. The structures, the spins, the orbitals that decide which states count and the relaxation that follows a capture are VASP's. So are r²SCAN's own gap and band edges above, and the energy by which the perfect crystal traps a carrier, which therefore compares only roughly with the energies here. Any other structure's energy is VASP's, plus the two codes' difference at the nearest of those charges.", "At a charge of 0, with four unpaired electrons and 77% of the atoms' spin on one Co, it has 4 O at 1.85 Å, where Ga had 4 O at 1.84 Å. At a charge of −1, with three unpaired electrons and 89% of the atoms' spin on one Co, it has 4 O at 1.93 to 1.96 Å, where Ga had 4 O at 1.84 Å. At a charge of +1, with five unpaired electrons and 66% of the atoms' spin on one Co, it has 4 O at 1.79 Å, where Ga had 4 O at 1.84 Å. At a charge of +2, with four unpaired electrons and 66% of the atoms' spin on one Co, it has 4 O at 1.74 Å, where Ga had 4 O at 1.84 Å.", "At a charge of +1 the defect can capture an electron from the conduction-band bottom, which frees 2.97 eV. The atoms then move, by 2.0 amu^½ Å in mass-weighted distance, and give 0.93 eV to phonons, so the emission peaks at 2.04 eV. Of that relaxation, 0.45 eV is the correction for the cell's size, mostly for the ions' polarisation beyond it. The motion and its forces are only those within the cell. By the forces that set off that motion, the phonons' mean energy is 74 meV. That makes the band 0.62 eV wide at half its height in the cold, and 0.65 eV at 300 K. The classical barrier to capture and the Huang–Rhys factor are too sensitive to the small forces that were left on the initial structure to be given. Any error in HSE06's gap passes into these energies. Stiff modes rule the phonons' mean energy, so a Huang–Rhys factor made from it would be a lower bound. This isn't the light of a transition within Co's own d or f shells, which wasn't calculated. In our tests in GaN, this method's emission peaks were 0.15 to 0.9 eV too low.", "Where Co has a partly filled d or f shell, its levels are less sure, since r²SCAN misplaces such a shell. The spin isn't settled, since with no unpaired electrons the charge of +2 lies only about 0.09 eV higher than with four. At a charge of −2 a state with four unpaired electrons lay lowest in PBEsol, but had some of its charge in a band. So the one that was kept, with two unpaired electrons, may be an excited state, and that charge more stable than it seems. That near the valence-band top, and at so high a charge, (+2/+1) may not lie in the gap at all, given the error of the correction for the cell's size.", "O₂ is taken as no richer than at 1000 K and 1 bar, and all else is at 0 K. With the Fermi level near enough to the valence-band top, or near enough to the conduction-band bottom, its energy is below zero, so it would form until it had pushed the Fermi level back.", "The level (+2/+1) lies inside r²SCAN's own valence band, and would leave the gap if it moved with that edge to HSE06's. By this method, the last hole at a charge of +2 is bound hardly more deeply, if at all, than one that traps itself in the perfect crystal, which gains 1.00 eV with its self-interaction avoided. So it may belong or pass to the host, and that charge may not be stable. An electron that might trap itself beside it wasn't sought. Only the nearest neighbours are listed, so longer bonds may be left out. HSE06 often makes so wide a gap too narrow, by a few tenths of an eV or, in the widest, by over 2 eV, so levels may lie further from one edge or both than is given, and one just inside the true gap may be missed. The edges' error also passes into the formation energies of charged states, and of those with a shallow or localised carrier.", "A further or more stable competing phase may rule out the chemical potentials that this study found for its formation energies, so those potentials aren't given. That would shift all its formation energies alike, by up to some tenths of an eV, so some of them aren't given. The transition levels don't depend on the chemical potentials."]}, "run_times": {"this_property": ["Our DFT code, r²SCAN single point (14 atoms, 45 k-points): 12 s on 4 vCPUs (Intel Xeon).", "Our DFT code, HSE06 single point with band energies (14 atoms, 32 k-points, bands at 1 k-point): 92 s on 16 vCPUs (Intel Xeon).", "Our DFT code, r²SCAN single point with band energies (14 atoms, 144 k-points, bands at 4 k-points): 12 s on 4 vCPUs (AMD EPYC).", "Our DFT code, r²SCAN DFPT Γ-point phonons, permittivity and Born charges with their ground state (14 atoms, 45 k-points, further k-points of its own for the field's response): 32 s on 16 vCPUs (AMD EPYC).", "pydefect, finite-size charge corrections, 45 runs: 2 to 3 s each on 4 vCPUs, summing to 1.8 min.", "Our DFT code, r²SCAN single point, 7 runs (56 atoms, 1 k-point): from 20 s (charged cell) to 41 s (spin-polarised, charged cell) on 4 vCPUs (Intel Xeon), summing to 3.8 min.", "Its runs, timed or not, include those on the perfect crystal, and any on an element, but not those behind its hull of competing phases."]}}